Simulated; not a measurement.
{"formula": "C13H13BrN2O5", "space_group": "P2_1", "property": "relaxed structure and formation energy", "method": {"name": "r²SCAN+rVV10", "program": "dft", "known_error": "On molecular and organic crystals with hydrogen in our tests, none with a Hubbard U, it put 14 formation energies 0.1 eV per atom below their measured enthalpies, and made volumes 5% too small, on average. Its competing phases and elements may have used any of our builds. Put on one zero, their energies agreed within 0.13 meV per atom in nine of ten, but about one magnetic run in fifty ended in another state."}, "notes": ["The hull is built from a list of measured and predicted phases of these elements, in the same method. Most of those were relaxed by a learned potential and then loosely by DFT, which in a few left the potential's cell as it was.", "The formation energy leaves out zero-point energy, which matters with so much hydrogen, and in our tests those of compounds rich in N–H bonds lay 0.06 to 0.19 eV per atom below their measured enthalpies.", "The cohesive energy is relative to free atoms, and not to free molecules.", "An organic compound can lie far above the hull and still keep, since its bonds change only over high barriers.", "The groups are judged by their atoms' distances, and leave out bonds to metals.", "A label such as C1 counts that element's sites, in the structure's order.", "The formation energy is relative to graphite, H₂ molecules, O₂ molecules, N₂ molecules and solid Br₂.", "Our list of phases has no other structure of this formula, so none was compared.", "In a crystal of molecules, the gap in r²SCAN+rVV10 was typically 35 to 45% narrower than by G₀W₀ in our tests."], "caution": "Some of these results are doubtful; see the notes after them.", "structure": {"cell": {"a": 5.346, "b": 17.015, "c": 7.327, "beta": 93.42}, "sites": [["C", "2a", 0.0029, 0, 0.2373], ["C", "2a", 0.0124, 0.447, 0.4375], ["C", "2a", 0.0543, 0.6604, 0.1236], ["C", "2a", 0.0364, 0.0959, 0.9752], ["C", "2a", 0.0261, 0.4239, 0.873], ["C", "2a", 0.082, 0.5719, 0.8697], ["C", "2a", 0.1156, 0.4968, 0.5811], ["C", "2a", 0.2604, 0.7028, 0.0727], ["C", "2a", 0.2868, 0.6152, 0.8188], ["C", "2a", 0.3131, 0.8572, 0.6491], ["C", "2a", 0.3161, 0.544, 0.5454], ["C", "2a", 0.378, 0.6794, 0.9182], ["C", "2a", 0.5086, 0.8111, 0.5549], ["H", "2a", 0.0472, 0.8737, 0.2052], ["H", "2a", 0.066, 0.9268, -0.0018], ["H", "2a", 0.1815, 0.8195, 0.7167], ["H", "2a", 0.1955, 0.0627, 0.9317], ["H", "2a", 0.2066, 0.0042, 0.2631], ["H", "2a", 0.3307, 0.753, 0.1504], ["H", "2a", 0.357, 0.5131, 0.2864], ["H", "2a", 0.3966, 0.8977, 0.7509], ["H", "2a", 0.4239, 0.7624, 0.4765], ["H", "2a", 0.3519, 0.2879, 0.3445], ["H", "2a", 0.3942, 0.3492, 0.5375], ["H", "2a", 0.4438, 0.0894, 0.6294], ["H", "2a", 0.5409, 0.7106, 0.8759], ["O", "2a", 0.0834, 0.4426, 0.2804], ["O", "2a", 0.1785, 0.9026, 0.5087], ["O", "2a", 0.4163, 0.5965, 0.6674], ["O", "2a", 0.3283, 0.3344, 0.9769], ["O", "2a", 0.4529, 0.4533, 0.9338], ["N", "2a", 0.2902, 0.4025, 0.9309], ["N", "2a", 0.4389, 0.5443, 0.3919], ["Br", "2a", 0.0998, 0.1922, 0.6607]], "relaxed_in": "r²SCAN+rVV10", "before_relaxation": {"source": "a measured one from the Crystallography Open Database", "space_group": "P2_1", "cell": {"a": 5.413, "b": 17.675, "c": 7.539, "beta": 96.08}, "sites": [["C", "2a", 0.0016, 0, 0.2264], ["C", "2a", 0.0082, 0.4474, 0.4583], ["C", "2a", 0.0298, 0.6588, 0.1146], ["C", "2a", 0.0471, 0.0952, 0.98], ["C", "2a", 0.0531, 0.4286, 0.8885], ["C", "2a", 0.0683, 0.5717, 0.8748], ["C", "2a", 0.1066, 0.4981, 0.5984], ["C", "2a", 0.2238, 0.7034, 0.0622], ["C", "2a", 0.2618, 0.6161, 0.8246], ["C", "2a", 0.2905, 0.8513, 0.6239], ["C", "2a", 0.2941, 0.5447, 0.5627], ["C", "2a", 0.3424, 0.6812, 0.9212], ["C", "2a", 0.4803, 0.8075, 0.5376], ["H", "2a", 0.0185, 0.8849, 0.1759], ["H", "2a", 0.0258, 0.9335, 0.0024], ["H", "2a", 0.169, 0.8173, 0.6665], ["H", "2a", 0.1796, 0.0673, 0.9455], ["H", "2a", 0.1823, 0.0017, 0.2553], ["H", "2a", 0.2706, 0.7477, 0.1234], ["H", "2a", 0.369, 0.5164, 0.3291], ["H", "2a", 0.3688, 0.8798, 0.7245], ["H", "2a", 0.3989, 0.7714, 0.4561], ["H", "2a", 0.4128, 0.2814, 0.3727], ["H", "2a", 0.4227, 0.3415, 0.5263], ["H", "2a", 0.4716, 0.0793, 0.5926], ["H", "2a", 0.4765, 0.7089, 0.8886], ["O", "2a", 0.0728, 0.4421, 0.3101], ["O", "2a", 0.1714, 0.9022, 0.4895], ["O", "2a", 0.3917, 0.5975, 0.6831], ["O", "2a", 0.397, 0.3538, 0.9192], ["O", "2a", 0.4568, 0.4669, 0.9895], ["N", "2a", 0.3249, 0.4157, 0.9348], ["N", "2a", 0.411, 0.5471, 0.4157], ["Br", "2a", 0.1224, 0.1889, 0.6828]]}}, "values": {"formation_energy_eV_per_atom": -0.237, "energy_above_hull_meV_per_atom": 341, "cohesive_energy_eV_per_atom": 4.82, "band_gap_eV": 2.3, "gap_is_direct": false, "least_direct_gap_eV": 2.33, "density_g_per_cm3": 1.78, "volume_Å3_per_atom": 9.78, "magnetic_order": "none", "covalent_groups_of_non_metals_per_formula_unit": {"C13H13BrN2O5": 1}, "dimensions_of_bonding": 0, "is_polar": true, "nearest_neighbours_Å": {"H–N": 1.01, "C–H": 1.08, "O–N": 1.22, "C–O": 1.24, "C–N": 1.34, "C–C": 1.38, "C–Br": 1.9}, "neighbours": {"C1": "1 H at 1.10 Å and 3 C (2 at 1.51 and 1 at 1.53 Å)", "C2": "2 O at 1.24 and 1.35 Å and 1 C at 1.44 Å", "C3": "2 C at 1.39 Å (122° apart) and 1 Br at 1.90 Å", "C4, C8 and C12": "1 H at 1.08 Å and 2 C at 1.39 to 1.40 Å (C–C–C 119 to 120°)", "C5": "2 H at 1.09 Å (109° apart), 1 N at 1.49 Å and 1 C at 1.53 Å (N–C–C 115°)", "C6 and C7": "3 C at 1.38 to 1.51 Å", "C9": "1 O at 1.38 Å and 2 C at 1.39 Å", "C10": "2 H at 1.09 Å (108° apart), 1 O at 1.44 Å and 1 C at 1.51 Å (O–C–C 106°)", "C11": "1 N at 1.34 Å, 1 O at 1.35 Å and 1 C at 1.38 Å", "C13": "3 H at 1.09 Å and 1 C at 1.51 Å", "H1, H2, H3, H4, H5, H6, H8, H9, H10, H11 and H13": "1 C at 1.08 to 1.10 Å", "H7": "1 N at 1.01 Å, facing 1 O at 1.89 Å (N–H···O 130°)", "H12": "1 N at 1.01 Å, facing 1 Br at 2.56 Å (N–H···Br 172°)", "O1": "1 C at 1.24 Å", "O2 and O3": "2 C at 1.35 to 1.44 Å (116 to 119° apart)", "O4 and O5": "1 N at 1.22 to 1.23 Å", "N1": "2 O at 1.22 and 1.23 Å (124° apart) and 1 C at 1.49 Å", "N2": "2 H at 1.01 Å (122° apart) and 1 C at 1.34 Å", "Br": "1 C at 1.90 Å"}, "lowest_mixture_of_other_formulas": [{"formula": "C", "share_of_atoms": 0.353}, {"formula": "NH4HCO3", "space_group": "Pccn", "share_of_atoms": 0.294, "formation_energy_eV_per_atom": -0.965, "structure_is_from": "the Materials Project"}, {"formula": "H2O", "space_group": "R-3", "share_of_atoms": 0.176, "formation_energy_eV_per_atom": -1.067, "structure_is_from": "the Materials Project"}, {"formula": "NH4Br", "space_group": "P-43m", "share_of_atoms": 0.176, "formation_energy_eV_per_atom": -0.6, "structure_is_from": "the Materials Project"}], "energy_above_that_mixture_meV_per_atom": 341}, "measured": ["Measured at an unlisted temperature: a = 5.413 Å, b = 17.675 Å, c = 7.539 Å and β = 96.08° (Chem.Commun., 2012; COD 7107795). The relaxed volume is 7.2% smaller. In the measured cell, the relaxed fractional coordinates put the farthest atom 0.69 Å from its measured place. One N atom's 2 nearest O in the measured crystal lie at a mean of 1.19 Å, and in the relaxed one the same atoms lie at a mean of 1.22 Å. Either the calculation or the measurement may be at fault, since published coordinates are often much less sure than the cell."], "notes_on_the_results": {"notes": ["DFT reaches this structure both by itself and after a learned potential has taken the relaxation's first steps. No distortion of lower symmetry was looked for, except any that an order of spins or orbitals brings, so the crystal may be unstable against one.", "The crystal's relaxation moved far from the starting structure.", "Its volume ends 7% smaller than in the measured structure from which it began. The calculation leaves out thermal and zero-point expansion.", "The strongest bonds, judged by their lengths, form separate C₁₃H₁₃O₅N₂Br groups, and the shortest contact between those is H–O at 2.16 Å. Between atoms other than H it is O–N at 2.93 Å.", "No moments survive from a start with parallel spins.", "The band gap is indirect, from the zone-boundary point k = (0.5, 0, 0) to Γ. The least direct gap lies at a point near k = (0.29, 0, 0.06). Here k is in the reciprocal axes of the conventional cell."]}, "run_times": {"relaxation_and_ground_state": ["The learned potential PET-MAD, first guess at the structure, which DFT may not use (68 atoms): 63 s on 4 vCPUs (AMD EPYC).", "r²SCAN+rVV10 single point, 2 runs (68 atoms, 12 k-points, spin-polarised): 13 to 18 s each on 16 vCPUs (AMD EPYC).", "r²SCAN+rVV10 relaxation, 3 runs (68 atoms): from 25 s (72 k-points, 2 steps) to 59 s (12 k-points, 16 steps) on 16 vCPUs (AMD EPYC), summing to 2.0 min.", "r²SCAN+rVV10 single point with band energies, 2 runs (68 atoms, 16 k-points): 15 s (bands at 22 k-points) and 23 s (bands at 45 k-points) on 16 vCPUs (AMD EPYC).", "Together these used 54 vCPU-minutes."]}}